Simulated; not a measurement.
{"formula": "V4WMn3", "space_group": "P4/mmm", "property": "relaxed structure and formation energy", "method": {"name": "r²SCAN", "program": "dft", "known_error": "On magnetic metals in our tests, it missed measured formation enthalpies by 0.08 eV per atom and volumes by 2% on average. Its competing phases and elements may have used any of our builds. Put on one zero, their energies agreed within 0.13 meV per atom in nine of ten, but about one magnetic run in fifty ended in another state."}, "notes": ["A learned potential took the relaxation's first steps, and DFT finished it. No distortion of lower symmetry was looked for, except any that an order of spins or orbitals brings, so the crystal may be unstable against one.", "The values with spin–orbit coupling rest on a further run, with no atom moved and the spins started along c. All the others leave it out.", "The hull is built from a list of measured and predicted phases of these elements, in the same method. Most of those were relaxed by a learned potential and then loosely by DFT, which in a few left the potential's cell as it was.", "In our tests the cohesive energies of 22 transition metals missed by 0.4 eV per atom on average, and a compound carries its elements' errors in proportion.", "The states at the Fermi level are averaged over about 0.1 eV.", "A label such as V1 counts that element's sites, in the structure's order.", "The formation energy is relative to bcc V, bcc W and antiferromagnetic δ-Mn (lower in r²SCAN than its usual form).", "Our list of phases has no other structure of this formula, so none was compared.", "r²SCAN can give a metal moments that are too large, or that the real one lacks, and can choose the wrong order.", "r²SCAN's large moments on V made several metals' volumes over 5% too large in our tests."], "structure": {"cell": {"a": 3.01, "c": 11.98}, "sites": [["V", "2g", 0, 0, 0.1286], ["V", "2g", 0, 0, 0.3761], ["W", "1c", 0.5, 0.5, 0], ["Mn", "1d", 0.5, 0.5, 0.5], ["Mn", "2h", 0.5, 0.5, 0.2552]], "relaxed_in": "r²SCAN", "before_relaxation": {"source": "a calculated one from the Alexandria database", "space_group": "P4/mmm", "cell": {"a": 2.927, "c": 11.823}, "sites": [["V", "2g", 0, 0, 0.138], ["V", "2g", 0, 0, 0.3796], ["W", "1c", 0.5, 0.5, 0], ["Mn", "1d", 0.5, 0.5, 0.5], ["Mn", "2h", 0.5, 0.5, 0.2583]]}}, "values": {"formation_energy_eV_per_atom": -0.166, "energy_above_hull_meV_per_atom": 23, "cohesive_energy_eV_per_atom": 4.71, "band_gap_eV": 0.0, "states_at_fermi_level_per_eV_per_atom": 0.42, "unenhanced_sommerfeld_coefficient_mJ_per_K2_per_mol_of_atoms": 1.0, "density_g_per_cm3": 8.45, "volume_Å3_per_atom": 13.57, "magnetic_order": "antiferromagnetic", "kind_of_order_is_decided_in_this_method": true, "net_moment_μB_per_formula_unit": 0.0, "formation_energy_with_spin_orbit_eV_per_atom": -0.163, "band_gap_with_spin_orbit_eV": 0.0, "states_at_fermi_level_with_spin_orbit_per_eV_per_atom": 0.43, "dimensions_of_bonding": 3, "is_polar": false, "nearest_neighbours_Å": {"V–Mn": 2.57, "V–W": 2.63}, "neighbours": {"V1": "4 Mn at 2.61 Å, 4 W at 2.63 Å and 6 V (1 at 2.97, 4 at 3.01 and 1 at 3.08 Å)", "V2": "8 Mn (4 at 2.57 and 4 at 2.60 Å) and 6 V (2 at 2.97 and 4 at 3.01 Å)", "W": "8 V at 2.63 Å, 4 W at 3.01 Å and 2 Mn at 3.06 Å", "Mn1": "8 V at 2.60 Å and 6 Mn (2 at 2.93 and 4 at 3.01 Å)", "Mn2": "8 V (4 at 2.57 and 4 at 2.61 Å), 5 Mn (1 at 2.93 and 4 at 3.01 Å) and 1 W at 3.06 Å"}, "lowest_mixture_of_other_formulas": [{"formula": "VMn", "space_group": "Pm-3m", "share_of_atoms": 0.75, "formation_energy_eV_per_atom": -0.224, "structure_is_from": "the Materials Project"}, {"formula": "VW", "space_group": "Imma", "share_of_atoms": 0.25, "formation_energy_eV_per_atom": -0.083, "structure_is_from": "OQMD"}], "energy_above_that_mixture_meV_per_atom": 23}, "run_times": {"relaxation_and_ground_state": ["The learned potential PET-OMat, first guess at the structure, which DFT may not use (8 atoms): 11 s on 4 vCPUs (AMD EPYC).", "r²SCAN single point, 4 runs (spin-polarised): from 17 s (8 atoms, 98 k-points) to 6.1 min (8 atoms, 288 k-points, light settings) on 4 vCPUs, summing to 9.3 min.", "r²SCAN single point, 4 runs (16 atoms, 144 k-points, spin-polarised, light settings): 3.4 to 6.0 min each on 16 vCPUs, summing to 16 min.", "r²SCAN relaxation, 4 runs (spin-polarised): from 9 s (8 atoms, 324 k-points, 4 steps) to 40 s (8 atoms, 324 k-points, 7 steps) on 16 vCPUs, summing to 97 s.", "r²SCAN relaxation (8 atoms, 324 k-points, 7 steps): 10 s on 4 vCPUs (AMD EPYC).", "r²SCAN single point, 52 runs: from 5 s (8 atoms, 288 k-points, light settings) to 67 s (8 atoms, 288 k-points, spin-polarised, light settings) on 4 vCPUs, summing to 17 min.", "r²SCAN single point, 7 runs (16 atoms, spin-polarised): from 7 s (144 k-points, light settings) to 36 s (512 k-points) on 16 vCPUs, summing to 1.9 min.", "r²SCAN single point with band energies (16 atoms, 512 k-points, bands at 126 k-points, spin-polarised): 35 s on 16 vCPUs (AMD EPYC).", "r²SCAN single point with density of states (16 atoms, 98 k-points, 784-point k-mesh for the density of states, spin-polarised): 16 s on 16 vCPUs (AMD EPYC).", "r²SCAN+SOC single point with density of states (16 atoms, 98 k-points, 784-point k-mesh for the density of states): 50 s on 16 vCPUs (AMD EPYC).", "Together these used 7.5 vCPU-hours."]}}